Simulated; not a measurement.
{"formula": "V4Mo2Ge3C3", "space_group": "C2/c", "property": "electric field gradients and quadrupole couplings", "method": {"name": "r²SCAN", "program": "dft", "known_error": "In our tests on 74 crystals, 83 quadrupole couplings of various elements lay typically 10% from the measured ones, and within 25% four times in five, though small ones can be far off."}, "notes": ["The gradients are for atoms at rest. Vzz is the tensor's principal value of largest size. A coupling is the size of eQVzz/h, for the isotope's tabulated quadrupole moment Q (Stone, IAEA, INDC(NDS)-0833, 2021). A site's number counts its element's sites in the structure's order."], "caution": "Some of these results are doubtful; see the notes after them.", "structure": {"cell": {"a": 9.183, "b": 5.306, "c": 12.435, "beta": 104.22}, "sites": [["V", "8f", 0.1127, 0.0865, 0.0882], ["V", "8f", 0.2221, 0.0818, 0.4118], ["Mo", "8f", 0.0506, 0.4183, 0.9074], ["Ge", "4e", 0, 0.9309, 0.25], ["Ge", "8f", 0.1744, 0.4091, 0.2507], ["C", "4c", 0.25, 0.25, 0], ["C", "8f", 0.0871, 0.2388, 0.5]], "relaxed_in": "r²SCAN", "starting_structure": "a calculated one from the Open Quantum Materials Database"}, "values": {"sites": {"V1": {"Vzz_1e21_V_per_m2": 0.62, "asymmetry": 0.88, "Vzz_axis": "at 88° to its shortest bond (to C)", "isotope": "51V", "quadrupole_coupling_size_MHz": 0.782, "highest_NQR_line_MHz": 0.154}, "V2": {"Vzz_1e21_V_per_m2": 0.65, "asymmetry": 0.98, "isotope": "51V", "quadrupole_coupling_size_MHz": 0.812, "highest_NQR_line_MHz": 0.156}, "Mo": {"Vzz_1e21_V_per_m2": 1.56, "asymmetry": 0.66, "isotope": "95Mo", "quadrupole_coupling_size_MHz": 0.829, "highest_NQR_line_MHz": 0.232}, "Ge1": {"Vzz_1e21_V_per_m2": -15.4, "asymmetry": 0.16, "isotope": "73Ge", "quadrupole_coupling_size_MHz": 72.9, "highest_NQR_line_MHz": 12.1}, "Ge2": {"Vzz_1e21_V_per_m2": -15.3, "asymmetry": 0.16, "isotope": "73Ge", "quadrupole_coupling_size_MHz": 72.5, "highest_NQR_line_MHz": 12.1}, "C1": {"Vzz_1e21_V_per_m2": 0.2, "asymmetry": 0.39}, "C2": {"Vzz_1e21_V_per_m2": 0.19, "asymmetry": 0.37}}}, "ground_state": {"method": "r²SCAN", "program": "dft", "energy_above_hull_meV_per_atom": 64, "magnetic_order": "none"}, "notes_on_the_results": {"notes": ["By Löwdin's projections, V1's d orbitals hold 3.93 electrons, and dxy + dx²−y² − (dxz + dyz)/2 − dz² is −0.01, with z along the axis of Vzz; V2's d orbitals hold 3.93 electrons, and dxy + dx²−y² − (dxz + dyz)/2 − dz² is −0.01, with z along the axis of Vzz. These counts move charge from anions to cations, so they compare only between sites with like neighbours, and to about 0.03 electron. A positive imbalance makes Vzz more positive, but uneven p orbitals, which aren't counted, often outweigh it.", "At Mo, Ge1, Ge2, C1 and C2, a coarser mesh of k-points may change the gradient by up to a quarter, or by 0.04 × 10²¹ V/m² where it is small.", "Where the asymmetry is near 1, Vzz's sign and axis say little."]}, "run_times": {"this_property": ["r²SCAN single point with electric field gradients, 2 runs (24 atoms): 41 s (288 k-points) and 70 s (720 k-points) on 16 vCPUs (Intel Xeon).", "r²SCAN single point (24 atoms, 288 k-points): 46 s on 16 vCPUs (Intel Xeon).", "Together these used 42 vCPU-minutes."]}}